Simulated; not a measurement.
{"formula": "CsUO3F", "space_group": "P2_1/m", "property": "orbital make-up of the electronic states", "method": {"name": "r²SCAN, with Löwdin's projections of the states", "program": "our DFT code", "known_error": "In our tests on 61 crystals, our DFT code and VASP agreed within 0.05 eV on a centre and 1 point on a share nine times in ten, but another choice of orbitals often changes a share by 10 to 60% of itself, and typically moves a centre by 0.1 eV, or by 0.3 for an early metal's d and 0.7 for a metal's p."}, "notes": ["Our DFT code projects the states on free atoms' orbitals, made orthogonal by Löwdin's method, and our own script averages over energy, so counts and shares are approximate.", "A shell's centre is the mean energy of the middle 80% of its filled states, over all its element's atoms, and its marks are the means around their 10% and 90% points. Its count includes its share of the bonds, so a formally empty shell has one too.", "What a shell has below the lowest energy that is counted, as in the 2s bands of N, O and F, is left out, so its count can be short.", "Energies are from the valence-band top, and states are counted down to −12 eV, or −17 for Cs 5p. A shell may have gaps between its marks, so its centre is a mean and needn't be a level. Weight in a distant band can pull a mark far out, and the centre too.", "In reality the 5f states of U are much changed by spin–orbit coupling and by correlation, which are left out, so their figures are only a rough guide.", "The shares of the highest filled and the lowest empty state are means over any states that are degenerate with them. Those within 0.3 eV can differ, since a flatter band nearby can outweigh that state.", "The rest of the states lies in shells that aren't named, such as most elements' outer s, or in no orbital, as between the atoms. Most metals' empty p shells aren't projected on, so their neighbours' counts and shares take in part of that weight.", "The empty d shell of Cs isn't projected on, so the other atoms' shares take in part of that weight.", "The d shell of U is wide enough to take in part of the neighbours' states, so its weight in the filled states can be too high.", "These states are calculated without spin–orbit coupling, which would split Cs 5p.", "The remaining notes are on the crystal's structure and ground state.", "Where empty 5f levels set the gap, that in r²SCAN can be far narrower than a hybrid functional's, and we haven't tested it against measurement.", "With spin–orbit coupling a gap in r²SCAN is usually too narrow, so it needn't be nearer the real one than the gap without."], "structure": {"cell": {"a": 7.639, "b": 3.921, "c": 8.208, "beta": 111.18}, "sites": [["Cs", "2e", 0.194, 0.25, 0.2834], ["U", "2e", 0.338, 0.25, 0.8064], ["O", "2e", 0.1456, 0.25, 0.8909], ["O", "2e", 0.4911, 0.25, 0.6788], ["O", "2e", 0.5309, 0.25, 0.0945], ["F", "2e", 0.829, 0.25, 0.3706]], "relaxed_in": "r²SCAN", "starting_structure": "a calculated one, made by putting other elements into a structure from the Materials Project or the Crystallography Open Database and relaxing it with the learned potential PET-OMat"}, "values": {"filled_shells": {"Cs 5p": {"electrons_per_atom": 5.9, "centre_eV": -6.5, "lower_mark_eV": -6.9, "upper_mark_eV": -5.3}, "U 6d": {"electrons_per_atom": 1.6, "centre_eV": -3.42, "lower_mark_eV": -4.7, "upper_mark_eV": -2.1}, "U 5f": {"electrons_per_atom": 2.5, "centre_eV": -1.84, "lower_mark_eV": -3.2, "upper_mark_eV": -0.4}, "O 2p": {"electrons_per_atom": 4.5, "centre_eV": -2.28, "lower_mark_eV": -3.8, "upper_mark_eV": -0.6}, "F 2p": {"electrons_per_atom": 5.6, "centre_eV": -3.11, "lower_mark_eV": -4.1, "upper_mark_eV": -2.1}}, "shares_within_0.3_eV_of_the_valence_band_top_percent": {"O 2p": 70, "U 5f": 18, "F 2p": 2, "U 6d": 1, "the rest": 9}, "shares_within_0.3_eV_of_the_conduction_band_bottom_percent": {"U 5f": 96, "O 2p": 2, "F 2p": 1, "U 6d": 1, "the rest": 1}, "shares_of_the_highest_filled_state_percent": {"O 2p": 69, "U 5f": 21, "the rest": 10}, "shares_of_the_lowest_empty_state_percent": {"U 5f": 98, "O 2p": 1, "F 2p": 1}}, "ground_state": {"method": "r²SCAN", "program": "our DFT code", "energy_above_hull_meV_per_atom": 26, "magnetic_order": "none"}, "notes_on_the_results": {"notes": ["The highest energy at which Cs 5p holds most of the states is −5.95 eV, and the next band begins 1.55 eV above that."]}, "run_times": {"this_property": ["Our DFT code, r²SCAN single point with density of states (12 atoms, 112 k-points, 896-point k-mesh for the density of states): 26 s on 16 vCPUs (AMD EPYC)."]}}